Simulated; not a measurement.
{"series": "Knocking Mo, kicked with one shared ligand, off bare Mo(110), along the normal, after a modification (4 in the cell, or 4.8 per nm²)", "what_changes": "the modifier, and with it the site", "about": "These values are gathered from the members' own records, and the series may have further members that aren't given here. A pair of members is compared in the methods that have both. The methods disagree on it if two put it in opposite orders, each by more than any stated margin, and it's otherwise too close to tell if one is within that margin. Signs are counted likewise. A percentage is null where the mean size is within the margin. Agreement between methods doesn't show that they're right.", "quantities": [{"quantity": "the least kick that takes it off, in eV", "methods_and_checks": ["Molecular dynamics in r²SCAN in VASP, on few k-points, with each threshold found to within 3%. Where surfaces are compared, each has one site, chosen for its few bonds to the host, and beside a foreign atom if any is. It needn't be the easiest site. A group's atoms all get the same velocity, and the threshold for a recoil of just one of them could be quite different. A sample was searched again in other functionals. Three thresholds in r²SCAN were checked against electron-beam damage. A threshold's largest part is the energy to free an atom, which was checked by 24 elements' cohesive energies, without zero-point or spin–orbit terms. In r²SCAN those are a mean of 0.36 eV (6%) off, and the differences between elements 0.51 eV (25%), of which 94% have the right sign. The three thresholds meet the marks that were set beforehand, but those differences miss theirs, of 20%, so a comparison between elemental solids is rough."], "members": [{"member": "added Br: MoBr from atom 41, with 12 bonds to Mo", "r²SCAN": 9.38}, {"member": "added Cl: MoCl from atom 52, with 13 bonds to Cl and Mo", "note": "It probably has to squeeze past another atom. Its own record lists doubts.", "r²SCAN": 10.2}, {"member": "added F: MoF from atom 53, with 13 bonds to F and Mo", "note": "It probably has to squeeze past another atom.", "r²SCAN": 9.55}, {"member": "added H: MoH from atom 44, with 13 bonds to H and Mo", "note": "Mo leaves.", "r²SCAN": 7.75}, {"member": "added N: MoN from atom 49, with 13 bonds to Mo and N", "note": "Mo leaves.", "r²SCAN": 10.7}, {"member": "added S: MoS from atom 48, with 13 bonds to Mo and S", "note": "It probably has to squeeze past another atom.", "r²SCAN": 10.9}]}, {"quantity": "the frozen removal energy, in eV", "methods_and_checks": ["In VASP, on few k-points. The energy to take the kicked atoms far away with every atom frozen, theirs and the slab's, as single points on the r²SCAN structure. The slab and the free atoms are each neutral, and each the lowest that a few starting spins led to. The other methods start from r²SCAN's electronic states, and only rVV10 has long-range dispersion. Nothing relaxes, so it's more than a desorption energy. It can't be measured."], "members": [{"member": "added Br: MoBr from atom 41, with 12 bonds to Mo", "r²SCAN": 8.43, "r²SCAN+rVV10": 9.04, "PBEsol": 10.03, "RPBE": 7.61}, {"member": "added Cl: MoCl from atom 52, with 13 bonds to Cl and Mo", "note": "Its own record lists doubts.", "r²SCAN": 8.23, "r²SCAN+rVV10": 8.81, "PBEsol": 9.88, "RPBE": 7.36}, {"member": "added F: MoF from atom 53, with 13 bonds to F and Mo", "r²SCAN": 8.54, "r²SCAN+rVV10": 9.02, "PBEsol": 9.94, "RPBE": 7.54}, {"member": "added H: MoH from atom 44, with 13 bonds to H and Mo", "r²SCAN": 8.61, "r²SCAN+rVV10": 9.03, "PBEsol": 10.12, "RPBE": 7.97}, {"member": "added N: MoN from atom 49, with 13 bonds to Mo and N", "r²SCAN": 11.34, "r²SCAN+rVV10": 11.83, "PBEsol": 12.66, "RPBE": 10.13}, {"member": "added S: MoS from atom 48, with 13 bonds to Mo and S", "r²SCAN": 10.19, "r²SCAN+rVV10": 10.78, "PBEsol": 11.73, "RPBE": 9.2}], "agreement": {"margin": 0.1, "all methods": {"on_each_member's_sign": {"agree": 6, "disagree": 0}, "on_each_pair's_order": {"agree": 11, "disagree": 0, "too_close_to_tell": 4}}, "r²SCAN+rVV10 against r²SCAN": {"on_each_member's_sign": {"agree": 6, "disagree": 0}, "on_each_pair's_order": {"agree": 12, "disagree": 0, "too_close_to_tell": 3}, "mean_difference": 0.528, "mean_absolute_difference_as_percent_of_the_mean_size": 5.7, "mean_absolute_difference_in_changes_between_members_as_percent_of_their_mean_size": 6.6}, "PBEsol against r²SCAN": {"on_each_member's_sign": {"agree": 6, "disagree": 0}, "on_each_pair's_order": {"agree": 11, "disagree": 0, "too_close_to_tell": 4}, "mean_difference": 1.5, "mean_absolute_difference_as_percent_of_the_mean_size": 16.3, "mean_absolute_difference_in_changes_between_members_as_percent_of_their_mean_size": 10.9}, "RPBE against r²SCAN": {"on_each_member's_sign": {"agree": 6, "disagree": 0}, "on_each_pair's_order": {"agree": 13, "disagree": 0, "too_close_to_tell": 2}, "mean_difference": -0.922, "mean_absolute_difference_as_percent_of_the_mean_size": 10.0, "mean_absolute_difference_in_changes_between_members_as_percent_of_their_mean_size": 16.8}}}]}